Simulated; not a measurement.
{"formula": "IrV3O9", "space_group": "C2/c", "property": "surface energy and band edges", "of": {"face": "(1 0 -1)", "terminations": ["O, with O at 0.69 Å beneath it as cut", "O, with O at 1.09 Å beneath it as cut"]}, "method": {"name": "r²SCAN+U (U = 1 eV on V) on a slab, with HSE06 for the band edges that are marked so", "program": "dft", "known_error": "In our tests on ten faces, ionisation energies were on average 0.4 eV off in HSE06 and 0.8 in r²SCAN, and up to 1.1 and 1.7 too low (MgO), and seven faces' affinities 0.3 and 0.4 eV off on average, and up to 0.9 and 1.2; the surface energy is untested. No slab in those tests had a U."}, "notes": ["The band edges are the crystal's own, and leave out the face's states in the gap, which either side may hold.", "The cut isn't flat, but goes round some atoms.", "The cut breaks 5.0 Ir–O (1.98 to 1.99 Å) and 2.5 V–O (1.77 Å) bonds per nm², for the two new faces together.", "The slab's two sides differ, so its energy and stress are their means, and any pair of numbers is in the order of the terminations.", "With a U, the d or f electrons at a face may have several states, and no other was sought.", "The slab is bare and stoichiometric. A learned potential (PET-OMat) chose its cut and starting positions, from which r²SCAN+U relaxed it, with its middle held. A reconstruction may have been missed.", "The values leave out spin–orbit coupling.", "The remaining notes are on the crystal's structure and ground state.", "In our tests on oxides, the gap in r²SCAN with a U missed measured ones by 0.5 eV on average, and was about as often too wide as too narrow."], "caution": "Some of these results are doubtful; see the notes after them.", "structure": {"cell": {"a": 14.066, "b": 6.984, "c": 10.05, "beta": 125.99}, "sites": [["Ir", "4c", 0.25, 0.25, 0], ["V", "4e", 0, 0.4751, 0.25], ["V", "8f", 0.1223, 0.1002, 0.1815], ["O", "4a", 0, 0, 0], ["O", "8f", 0.0734, 0.3271, 0.1958], ["O", "8f", 0.1023, 0.3916, 0.9099], ["O", "8f", 0.1619, 0.0391, 0.8421], ["O", "8f", 0.2319, 0.1254, 0.1618]], "relaxed_in": "r²SCAN+U (U = 1 eV on V)", "starting_structure": "a calculated one from the Alexandria database", "slab": {"atoms": 130, "thickness_A": 24.8, "surface_cell": {"a": 6.98, "b": 11.52, "gamma": 90.0}}}, "values": {"mean_surface_energy_J_per_m2": 0.79, "ionisation_energy_eV": [7.06, 6.88], "electron_affinity_eV": [6.27, 6.09], "ionisation_energy_hse06_eV": [7.59, 7.45], "electron_affinity_hse06_eV": [5.94, 5.8], "empty_surface_states_below_conduction_bottom_eV": 0.6, "mean_tensile_surface_stress_averaged_over_directions_N_per_m": -0.2, "outer_atoms_move_out_from_slab_middle_A": [{"O": -0.13}, {"O": 0.03}]}, "ground_state": {"method": "r²SCAN+U", "program": "dft", "energy_above_hull_meV_per_atom": 17, "magnetic_order": "none"}, "notes_on_the_results": {"notes": ["Relaxing moves O atoms by up to 1.5 Å, so the values are of a face that has rearranged, and may no longer end as it was cut.", "The slab has a gap of at most 0.2 eV, because its faces have states of their own or charge passes between them. Moments or a larger reconstruction could widen the gap and lower the energy.", "The band edges in HSE06 rest on its gap for the crystal, of 1.65 eV. In our tests on eight semiconductors of Ru or Ir, HSE06's gaps were 0.3 eV wider than measured on average, and r²SCAN's were the nearer in six.", "The final run, on a finer mesh than the relaxation's, leaves forces of up to 0.15 eV/Å, so the moves are rough."]}, "run_times": {"this_property": ["The learned potential PET-OMat, first guess at the structure, which DFT may not use (26 atoms): 10 s on 4 vCPUs (Intel Xeon).", "The learned potential PET-OMat, screening and relaxations of candidate slabs, 4 runs: from 4.7 min (at most 200 atoms, 1 face) to 19 min (at most 128 atoms, 13 faces) on 16 vCPUs, summing to 36 min.", "r²SCAN+U single point, 8 runs: from 34 s (26 atoms, 90 k-points) to 8.9 min (52 atoms, 60 k-points) on 4 vCPUs, summing to 25 min.", "r²SCAN+U single point, 5 runs: from 5 s (26 atoms, 560 k-points) to 25 s (156 atoms, 35 k-points, cell with vacuum) on one H100 GPU, summing to 56 s.", "r²SCAN+U single point, 11 runs: from 38 s (78 atoms, 6 k-points, cell with vacuum) to 12 min (156 atoms, 35 k-points, cell with vacuum) on 16 vCPUs (AMD EPYC), summing to 48 min.", "r²SCAN+U relaxation in a fixed cell, 3 runs (104 atoms, cell with vacuum): from 9 s (6 k-points, 9 steps) to 14 s (6 k-points, 16 steps) on one H100 GPU, summing to 33 s.", "r²SCAN+U relaxation in a fixed cell, 6 runs (cell with vacuum): from 2.0 min (78 atoms, 12 k-points, 8 steps) to 16 min (156 atoms, 15 k-points, 9 steps) on 16 vCPUs (AMD EPYC), summing to 37 min.", "r²SCAN+U relaxation in a fixed cell (52 atoms, 12 k-points, cell with vacuum, 8 steps): 2.4 min on 4 vCPUs (Intel Xeon 6975P-C).", "r²SCAN+U single point with band energies, 4 runs (cell with vacuum): from 79 s (78 atoms, 15 k-points, bands at 14 k-points) to 17 min (156 atoms, 35 k-points, bands at 17 k-points) on 16 vCPUs (AMD EPYC), summing to 34 min.", "r²SCAN+U single point with band energies, 2 runs (26 atoms, bands at 1 k-point): 16 s (60 k-points) and 30 s (45 k-points) on 4 vCPUs.", "HSE06 single point with band energies (26 atoms, 45 k-points, bands at 3 k-points): 50 s on 16 vCPUs (AMD EPYC).", "HSE06 single point, 4 runs (6 k-points, cell with vacuum): from 2.2 min (52 atoms) to 13 min (104 atoms) on 16 vCPUs (AMD EPYC), summing to 35 min.", "Together these used 53 vCPU-hours and 89 s of an H100.", "These runs were for 5 cuts of its faces together."]}}